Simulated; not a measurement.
{"formula": "C6H4Cl3CsN2O3", "space_group": "P2_1/m", "property": "band gap under pressure", "method": {"name": "r²SCAN+rVV10, from cells of slightly less and more volume with the shape and atoms relaxed, at 0 K", "program": "dft", "known_error": "In our tests of r²SCAN on nine mostly stiff crystals without moments, the gap's dE/d ln V was on average 1.0 eV from the measured one and its dE/dP 7 meV per GPa, though a soft crystal's error per GPa can be many times that."}, "notes": ["The remaining notes are on the crystal's structure and ground state.", "The gap in r²SCAN+rVV10 is typically 20 to 30% too narrow, by our tests."], "caution": "Some of these results are doubtful; see the notes after them.", "structure": {"cell": {"a": 7.035, "b": 6.582, "c": 11.632, "beta": 102.79}, "sites": [["Cs", "2e", 0.2187, 0.25, 0.1242], ["C", "2e", 0.1309, 0.25, 0.8295], ["C", "2e", 0.2061, 0.25, 0.5296], ["C", "2e", 0.2324, 0.25, 0.7279], ["C", "2e", 0.4066, 0.25, 0.5409], ["C", "2e", 0.4327, 0.25, 0.7486], ["C", "2e", 0.5293, 0.25, 0.6549], ["O", "2e", 0.6716, 0.25, 0.1727], ["O", "4f", 0.0914, 0.0799, 0.8674], ["N", "2e", 0.1189, 0.25, 0.6193], ["N", "2e", 0.7237, 0.25, 0.6745], ["H", "2e", 0.801, 0.25, 0.6107], ["H", "2e", 0.8007, 0.25, 0.7585], ["H", "4f", 0.2481, 0.6326, 0.8364], ["Cl", "2e", 0.0499, 0.25, 0.3919], ["Cl", "2e", 0.5156, 0.25, 0.422], ["Cl", "2e", 0.5674, 0.25, 0.8937]], "relaxed_in": "r²SCAN+rVV10", "starting_structure": "a measured one from the Crystallography Open Database"}, "values": {"gap_slope_with_pressure_meV_per_GPa": -123, "gap_slope_with_log_volume_eV": 2.3, "least_direct_gap_slope_with_log_volume_eV": 2.26, "hydrostatic_bulk_modulus_GPa": 18.7}, "ground_state": {"method": "r²SCAN+rVV10", "program": "dft", "energy_above_hull_meV_per_atom": 229, "band_gap_eV": 3.67, "magnetic_order": "none"}, "notes_on_the_results": {"notes": ["With 2% less and more volume (steps of 0.02 in ln V), and the shape and atoms relaxed, the pressure changes by +0.40 and −0.35 GPa, which is a bulk modulus of 18.7 GPa. Each 1% of volume changes a by 0.19%, b by 0.47% and c by 0.28%, and the angles too.", "The r²SCAN+rVV10 gap changes by −47 meV when squeezed and by +45 meV when stretched, so dE/d ln V is 2.30 eV and dE/dP is −122.9 meV per GPa.", "The least direct gap changes by −46 meV when squeezed and by +44 meV when stretched, so its dE/d ln V is 2.26 eV and its dE/dP is −120.8 meV per GPa.", "Its elastic constants didn't settle whether the structure is mechanically stable, and these results are for it with its symmetry kept."]}, "run_times": {"this_property": ["r²SCAN+rVV10 relaxation in a fixed cell, 9 runs (38 atoms, 90 k-points): from 23 s (2 steps) to 78 s (10 steps) on 16 vCPUs (AMD EPYC), summing to 7.3 min.", "r²SCAN+rVV10 single point with band energies, 3 runs (38 atoms, 24 k-points): from 15 s (bands at 34 k-points) to 16 s (bands at 43 k-points) on 16 vCPUs (AMD EPYC), summing to 47 s.", "Together these used 2.2 vCPU-hours."]}}